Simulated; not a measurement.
{"formula": "Tl2AuAsSe4", "space_group": "C2", "property": "relaxed structure and formation energy", "method": {"name": "r²SCAN+rVV10", "program": "our DFT code"}, "notes": ["A learned potential took the relaxation's first steps, and DFT finished it. No distortion of lower symmetry was looked for, except any that an order of spins or orbitals brings, so the crystal may be unstable against one.", "The values with spin–orbit coupling rest on a further run, with no atom moved. All the others leave it out. In our tests on six compounds, our DFT code and VASP differed by 0.01 eV per atom on average in the coupling's effect on the formation energy.", "The hull is built from a list of measured and predicted phases of these elements, in the same method. Most of those were relaxed by a learned potential and then loosely by DFT, which in a few left the potential's cell as it was.", "In our tests the cohesive energies of 22 transition metals missed by 0.4 eV per atom on average, and a compound carries its elements' errors in proportion.", "Without spin–orbit coupling, which lowers free atoms of Tl, Pb, Bi and Po, the cohesive energy is too high.", "A label such as Tl1 counts that element's sites, in the structure's order.", "The formation energy is relative to hcp Tl, fcc Au, grey As and trigonal Se.", "Our list of phases has no other structure of this formula, so none was compared.", "Without spin–orbit coupling, a narrow gap in r²SCAN+rVV10 of a compound of Sb, Te, Hg or Tl can be too wide as well as too narrow."], "values": {"formation_energy_eV_per_atom": -0.198, "energy_above_hull_meV_per_atom": 67, "cohesive_energy_eV_per_atom": 3.0, "band_gap_eV": 0.92, "gap_is_direct": false, "least_direct_gap_eV": 1.03, "density_g_per_cm3": 7.26, "volume_Å3_per_atom": 28.51, "magnetic_order": "none", "formation_energy_with_spin_orbit_eV_per_atom": -0.158, "band_gap_with_spin_orbit_eV": 0.87, "least_direct_gap_with_spin_orbit_eV": 0.97, "dimensions_of_bonding": 3, "is_polar": true, "nearest_neighbours_Å": {"As–Se": 2.32, "Au–Se": 2.43, "Tl–Au": 3.14, "Tl–Se": 3.23}, "neighbours": {"Tl1": "1 Au at 3.14 Å and 4 Se (2 at 3.23 and 2 at 3.27 Å) [TlSe₄, with angles of 92, 94, 148 and 160°; 2 more Se at 3.88 Å]", "Tl2": "8 Se at 3.31 to 3.75 Å [distorted TlSe₈ triangular dodecahedron]", "Au": "4 Se (2 at 2.43 and 2 at 2.94 Å, the nearest two 166° apart) and 1 Tl at 3.14 Å [AuSe₄, all to one side, with angles of 83, 89, 107 and 166°]", "As": "4 Se (2 at 2.32 and 2 at 2.40 Å) [AsSe₄ tetrahedron, angles 105 to 119°]", "Se1": "1 As at 2.40 Å, 1 Au at 2.43 Å (As–Se–Au 108°) and 3 Tl (1 at 3.23, 1 at 3.43 and 1 at 3.55 Å)", "Se2": "1 As at 2.32 Å, 1 Au at 2.94 Å and 3 Tl (1 at 3.27, 1 at 3.31 and 1 at 3.75 Å)"}, "shortest_distances_of_other_pairs_Å": {"Tl–As": 3.83}, "lowest_mixture_of_other_formulas": [{"formula": "TlAuSe2", "space_group": "P4/mbm", "share_of_atoms": 0.5, "formation_energy_eV_per_atom": -0.246, "structure_is_from": "our own calculations"}, {"formula": "TlAsSe2", "space_group": "P2_1/c", "share_of_atoms": 0.5, "formation_energy_eV_per_atom": -0.285, "structure_is_by_analogy": true}], "energy_above_that_mixture_meV_per_atom": 67}, "structure": {"cell": {"a": 10.55, "b": 7.972, "c": 7.504, "beta": 133.73}, "sites": [["Tl", "2a", 0, 0, 0], ["Tl", "2b", 0, 0.2187, 0.5], ["Au", "2a", 0, 0.6061, 0], ["As", "2b", 0, 0.7385, 0.5], ["Se", "4c", 0.1494, 0.5701, 0.4285], ["Se", "4c", 0.2188, 0.8867, 0.8584]], "relaxed_in": "r²SCAN+rVV10", "before_relaxation": {"source": "a calculated one from the Alexandria database", "space_group": "C2", "cell": {"a": 10.904, "b": 8.321, "c": 7.587, "beta": 133.99}, "sites": [["Tl", "2a", 0, 0, 0], ["Tl", "2b", 0, 0.247, 0.5], ["Au", "2a", 0, 0.6207, 0], ["As", "2b", 0, 0.7743, 0.5], ["Se", "4c", 0.1466, 0.6046, 0.4326], ["Se", "4c", 0.2164, 0.9237, 0.8546]]}}, "notes_on_the_results": {"notes": ["Through its 4 Se, Tl1 shares edges with 4 Tl, and corners with 4 Au and 4 As. Through its 8 Se, Tl2 shares edges with 4 Tl, 4 Au and 2 As, and corners with 8 Tl and 4 As. Through its 4 Se, Au shares edges with 4 Tl, and corners with 4 Tl and 4 As. Through its 4 Se, As shares edges with 2 Tl, and corners with 8 Tl and 4 Au.", "No moments survive from a start with parallel spins.", "The band gap is indirect, from the zone-boundary point k = (0, 1, 0) to a point near k = (0, 0.51, 0.5). The least direct gap lies at a point near k = (0, 0.51, 0.5). Here k is in the reciprocal axes of the conventional cell."], "on_the_method": {"known_error": "On compounds with a large volume per atom in our tests, it missed measured formation enthalpies by 0.06 eV per atom and volumes by 1.7% on average. Its competing phases and elements may have used any of our builds. Put on one zero, their energies agreed within 0.13 meV per atom in nine of ten, but about one magnetic run in fifty ended in another state."}}, "run_times": {"relaxation_and_ground_state": ["The learned potential PET-MAD, first guess at the structure, which DFT may not use (8 atoms): 14 s on 4 vCPUs (Intel Xeon).", "Our DFT code, r²SCAN+rVV10 single point, 2 runs (8 atoms): 13 s (3×3×3 k-mesh) and 31 s (45 k-points, spin-polarised) on 4 vCPUs (Intel Xeon).", "Our DFT code, r²SCAN+rVV10 relaxation (8 atoms, 45 k-points, 8 steps): 37 s on 4 vCPUs (Intel Xeon).", "Our DFT code, r²SCAN+rVV10 relaxation (8 atoms, 180 k-points, 4 steps): 21 s on 16 vCPUs (Intel Xeon).", "Our DFT code, r²SCAN+rVV10 single point with band energies (8 atoms, 45 k-points, bands at 97 k-points): 14 s on 16 vCPUs (Intel Xeon).", "Our DFT code, r²SCAN+rVV10 single point with band energies, 2 runs (8 atoms, 45 k-points): 25 s (bands at 21 k-points) and 30 s (bands at 30 k-points) on 4 vCPUs (Intel Xeon).", "Our DFT code, r²SCAN+rVV10+SOC single point with band energies (8 atoms, 3×3×3 k-mesh, bands at 12 k-points): 17 s on 16 vCPUs (Intel Xeon).", "Together these used 24 vCPU-minutes."]}}